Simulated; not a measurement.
{"formula": "ClF", "space_group": "P2_1/c", "property": "Bader charges", "method": {"name": "r²SCAN+rVV10, with Bader's analysis of the density", "program": "our DFT code", "known_error": "In our tests on over 100 crystals, our DFT code's and VASP's mean charges of an element differed by 0.01 e in the median, and by about 0.3 e at most, in perchlorates, where our DFT code's match a calculation with all the electrons."}, "notes": ["A Bader charge is not an oxidation state: in a salt it's usually smaller, and in an alloy it also counts how the atoms share the space.", "Our own script averages the atoms' charges, and gives any maximum of the density on a bond between two like atoms of a non-metal or metalloid to those atoms.", "The remaining notes are on the crystal's structure and ground state.", "In a crystal of molecules, the gap in r²SCAN+rVV10 was typically 35 to 45% narrower than by G₀W₀ in our tests."], "structure": {"cell": {"a": 6.153, "b": 3.767, "c": 6.318, "beta": 104.59}, "sites": [["Cl", "4e", 0.1637, 0.007, 0.2923], ["F", "4e", 0.382, 0.2174, 0.8503]], "relaxed_in": "r²SCAN+rVV10", "starting_structure": "a calculated one from the Materials Project"}, "values": {"mean_charges_e": {"Cl": 0.41, "F": -0.41}, "mean_basin_volumes_Å3": {"Cl": 21.8, "F": 13.6}}, "ground_state": {"method": "r²SCAN+rVV10", "program": "our DFT code", "energy_above_hull_meV_per_atom": 65, "magnetic_order": "none"}, "notes_on_the_results": {"notes": ["The remaining notes are on the crystal's structure and ground state.", "Another structure of this formula, one from Alexandria in space group P2_12_12_1, lies 7 meV per atom below the crystal."]}, "run_times": {"this_property": ["Our DFT code, r²SCAN+rVV10 single point with Bader charges (8 atoms, 250 k-points): 13 s on 4 vCPUs (AMD EPYC)."]}}